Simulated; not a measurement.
{"formula": "C7H8CuN4S2", "space_group": "P-1", "property": "effective masses", "method": {"name": "r²SCAN+rVV10 without spin–orbit coupling or phonons, as the bare bands' conductivity masses, averaged over each edge's carriers at 300 K", "program": "The DFT code and BoltzTraP2 26.3.1"}, "notes": ["A carrier's mass is the harmonic mean over directions.", "The distance to the next band is the least at one k-point, among the states within 0.1 eV of the edge.", "The moments are held in their order, which a real crystal may have lost at 300 K. Another order, even of nearly the same energy, can halve or double a heavy mass.", "Values are capped at 50 mₑ. A heavier mass is only rough, and the interpolation's noise can make it far too light.", "The remaining notes are on the crystal's structure and ground state.", "Without a U, the gap in r²SCAN+rVV10 of a compound with moments on an open d shell can be several times too narrow.", "r²SCAN+rVV10 can choose the wrong magnetic order, or give one to a crystal that really has none."], "caution": "Some of these results are doubtful; see the notes after them.", "structure": {"cell": {"a": 7.221, "b": 8.309, "c": 8.805, "alpha": 110.48, "beta": 91.15, "gamma": 106.84}, "sites": [["Cu", "2i", 0.0438, 0.3368, 0.0658], ["C", "2i", 0.1044, 0.2589, 0.714], ["C", "2i", 0.1897, 0.7807, 0.6854], ["C", "2i", 0.2096, 0.0091, 0.1185], ["C", "2i", 0.2527, -0.0179, 0.9543], ["C", "2i", 0.3289, 0.9024, 0.638], ["C", "2i", 0.392, 0.1119, 0.9154], ["C", "2i", 0.4311, 0.0708, 0.7552], ["N", "2i", 0.0329, 0.8886, 0.2869], ["N", "2i", 0.0826, 0.8738, 0.138], ["N", "2i", 0.1516, 0.819, 0.8388], ["N", "2i", 0.1684, 0.2529, 0.5718], ["H", "2i", 0.1191, 0.1342, 0.4718], ["H", "2i", 0.1061, 0.6483, 0.5973], ["H", "2i", 0.271, 0.36, 0.5628], ["H", "2i", 0.2786, 0.1373, 0.219], ["H", "2i", 0.3525, 0.862, 0.511], ["H", "2i", 0.4268, 0.5227, 0.2162], ["H", "2i", 0.469, 0.2413, 0.0109], ["H", "2i", 0.4593, 0.8295, 0.2763], ["S", "2i", 0.2074, 0.453, 0.8892], ["S", "2i", 0.2673, 0.4912, 0.2919]], "relaxed_in": "r²SCAN+rVV10", "starting_structure": "a measured one from the Crystallography Open Database"}, "values": {"electron_mass_mₑ": 18, "electron_masses_by_direction_mₑ": {"at 2° from c": 7.7, "at 6° from the normal to the ac plane": 40, "at 6° from a": "over 50"}, "electron_density_of_states_mass_mₑ": 10, "effective_density_of_conduction_states_at_300_K_per_cm3": 8e+20, "distance_to_the_next_conduction_band_of_its_spin_eV": 0.01, "hole_mass_mₑ": 37, "hole_masses_by_direction_mₑ": {"at 7° from [110]": 20, "at 4° from the normal to the ab plane": 49, "at 16° from [1−10]": "over 50"}, "hole_density_of_states_mass_mₑ": 13, "effective_density_of_valence_states_at_300_K_per_cm3": 1.2e+21, "distance_to_the_next_valence_band_of_its_spin_eV": 0.02}, "ground_state": {"method": "r²SCAN+rVV10", "program": "dft", "energy_above_hull_meV_per_atom": 217, "magnetic_order": "antiferromagnetic"}, "notes_on_the_results": {"notes": ["Electrons: 7.68 mₑ at 2° from c, 40.3 at 6° from the normal to the ac plane and 120 at 6° from a, with a harmonic mean of 18.4. Their density-of-states mass, with all bands and valleys, is 10.0 mₑ. At the edge's own wavevector, the next band of its spin lies 0.12 eV higher. Among the states within 0.1 eV of the edge, that vertical distance falls to about 0.01 eV.", "Holes: 20.0 mₑ at 7° from [110], 48.8 at 4° from the normal to the ab plane and 100 at 16° from [1−10], with a harmonic mean of 37.3. Their density-of-states mass, with all bands and valleys, is 13.4 mₑ. At the edge's own wavevector, the next band of its spin lies 0.08 eV lower. Among the states within 0.1 eV of the edge, that vertical distance falls to about 0.02 eV.", "HSE06 puts a band edge in another valley, so the masses may differ from these.", "The gap of these bands, 1.07 eV, is well under HSE06's, 2.24, but HSE06 can overstate the gaps of such compounds, so either may be the nearer.", "The magnetic cell is twice as large as the crystal's primitive cell. That folds the bands, so the next band can be the same one, brought from another wavevector."], "on_the_method": {"known_error": "We have no test on magnets or on crystals of molecules or on bands as narrow as its electrons' and holes', whose masses depend strongly on the functional, and whose real carriers often hop as small polarons."}}, "run_times": {"this_property": ["r²SCAN+rVV10 single point with band energies, 5 runs (88 atoms, 48 k-points, spin-polarised): from 71 s (bands at 2 k-points) to 4.8 min (bands at 320 k-points) on 16 vCPUs, summing to 16 min.", "BoltzTraP2, band interpolation and Boltzmann transport (88 atoms, 18 bands, 179 irreducible k-points): 3 s on 4 vCPUs (Intel Xeon).", "Together these used 4.2 vCPU-hours."]}}